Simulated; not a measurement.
{"formula": "YAg3Cl7", "space_group": "Cm", "property": "relaxed structure and formation energy", "method": {"name": "r²SCAN+rVV10", "program": "dft"}, "notes": ["A learned potential took the relaxation's first steps, and DFT finished it. No distortion of lower symmetry was looked for, except any that an order of spins or orbitals brings, so the crystal may be unstable against one.", "The hull is built from a list of measured and predicted phases of these elements, in the same method. Most of those were relaxed by a learned potential and then loosely by DFT, which in a few left the potential's cell as it was.", "In our tests the cohesive energies of 22 transition metals missed by 0.4 eV per atom on average, and a compound carries its elements' errors in proportion.", "The states at the Fermi level are averaged over about 0.1 eV.", "A label such as Ag1 counts that element's sites, in the structure's order.", "Our list of phases has no other structure of this formula, so none was compared."], "caution": "Some of these results are doubtful; see the notes after them.", "structure": {"cell": {"a": 11.132, "b": 8.379, "c": 7.843, "beta": 130.77}, "sites": [["Ag", "2a", 0, 0, 0], ["Ag", "4b", 0.0486, 0.2315, 0.4803], ["Y", "2a", 0.5383, 0, 0.9065], ["Cl", "2a", 0.2446, 0, 0.5171], ["Cl", "2a", 0.6561, 0, 0.6717], ["Cl", "2a", 0.8363, 0, 0.2785], ["Cl", "4b", 0.0591, 0.1973, 0.809], ["Cl", "4b", 0.4686, 0.2044, 0.1006]], "relaxed_in": "r²SCAN+rVV10", "before_relaxation": {"source": "a calculated one from the Alexandria database", "space_group": "Cm", "cell": {"a": 11.54, "b": 8.419, "c": 8.15, "beta": 130.19}, "sites": [["Ag", "2a", 0, 0, 0], ["Ag", "4b", 0.0537, 0.23, 0.502], ["Y", "2a", 0.5517, 0, 0.9414], ["Cl", "2a", 0.2624, 0, 0.598], ["Cl", "2a", 0.6504, 0, 0.6913], ["Cl", "2a", 0.8426, 0, 0.2942], ["Cl", "4b", 0.0632, 0.2007, 0.8266], ["Cl", "4b", 0.4976, 0.2163, 0.1425]]}}, "values": {"formation_energy_eV_per_atom": -1.338, "energy_above_hull_meV_per_atom": 66, "cohesive_energy_eV_per_atom": 3.43, "band_gap_eV": 0.0, "states_at_fermi_level_per_eV_per_atom": 0.42, "unenhanced_sommerfeld_coefficient_mJ_per_K2_per_mol_of_atoms": 0.98, "density_g_per_cm3": 3.96, "volume_Å3_per_atom": 25.18, "magnetic_order": "none", "dimensions_of_bonding": 3, "is_polar": true, "nearest_neighbours_Å": {"Ag–Cl": 2.52, "Y–Cl": 2.62}, "neighbours": {"Ag1": "6 Cl at 2.59 to 3.07 Å [1 more Cl at 3.65 Å]", "Ag2": "5 Cl at 2.52 to 2.79 Å [distorted AgCl₅ square pyramid]", "Y": "7 Cl at 2.62 to 2.88 Å [YCl₇ pentagonal bipyramid]", "Cl1": "1 Y at 2.64 Å and 3 Ag (2 at 2.79 and 1 at 3.07 Å)", "Cl2": "3 Ag (2 at 2.53 and 1 at 2.90 Å, the nearest two 126° apart) and 1 Y at 2.88 Å", "Cl3 and Cl5": "1 Y at 2.62 to 2.72 Å and 2 Ag at 2.55 to 2.69 Å", "Cl4": "2 Ag at 2.52 and 2.59 Å and 1 Y at 2.70 Å"}, "shortest_distances_of_other_pairs_Å": {"Ag–Ag": 3.88}, "lowest_mixture_of_other_formulas": [{"formula": "Ag3Cl4", "space_group": "P-1", "share_of_atoms": 0.636, "formation_energy_eV_per_atom": -0.66, "structure_is_by_analogy": true}, {"formula": "YCl3", "space_group": "Cmcm", "share_of_atoms": 0.364, "formation_energy_eV_per_atom": -2.705, "structure_is_from": "our own calculations"}], "energy_above_that_mixture_meV_per_atom": 66}, "notes_on_the_results": {"notes": ["The crystal's relaxation moved far from the starting structure.", "Through its 6 Cl, Ag1 shares edges with 2 Ag and 2 Y, and corners with 4 Ag (Ag–Cl–Ag 111 to 144°) and 2 Y. Through its 5 Cl, Ag2 shares edges with 2 Ag and 1 Y, and corners with 3 Ag (Ag–Cl–Ag 111 to 144°) and 3 Y. Through its 7 Cl, Y shares edges with 4 Ag, and corners with 8 Ag.", "The formation energy is relative to fcc Ag, hcp Y (ferromagnetic in r²SCAN+rVV10, unlike the real metal; the moments lower that metal by about 40 meV per Y atom) and Cl₂ molecules.", "The YCl₃ in the mixture lies 29 meV per atom below a measured form, which is in space group C2/m (COD 1528118).", "No lower state came from starting with parallel or opposed spins. The relaxation ended with a net 0.24 μB in its cell of 11 atoms, which counts as only a trace, so the final run had no spin.", "Its Fermi level lies about 0.3 eV below a gap of about 2.9 eV, with 1 hole between them for every 11 atoms.", "By the formula's charges, there are holes on its Ag or its anions, which r²SCAN+rVV10 may spread too far. So the real crystal may have moments or a gap, as most other salts with such holes do in our calculations."], "on_the_method": {"known_error": "On compounds with a large volume per atom in our tests, it missed measured formation enthalpies by 0.06 eV per atom and volumes by 1.7% on average. Its competing phases and elements may have used any of our builds. Put on one zero, their energies agreed within 0.13 meV per atom in nine of ten, but about one magnetic run in fifty ended in another state."}}, "run_times": {"relaxation_and_ground_state": ["The learned potential PET-MAD, first guess at the structure, which DFT may not use (11 atoms): 14 s on 4 vCPUs (AMD EPYC).", "r²SCAN+rVV10 single point, 3 runs (11 atoms): from 21 s (105 k-points, light settings) to 23 s (32 k-points, spin-polarised) on 4 vCPUs (Intel Xeon), summing to 65 s.", "r²SCAN+rVV10 single point, 15 runs: from 5 s (11 atoms, 105 k-points, spin-polarised, light settings) to 50 s (22 atoms, 48 k-points, spin-polarised, light settings) on 16 vCPUs, summing to 5.8 min.", "r²SCAN+rVV10 relaxation, 2 runs (11 atoms, 144 k-points, spin-polarised, 6 steps): 36 to 43 s each on 16 vCPUs (Intel Xeon).", "r²SCAN+rVV10 single point with band energies (11 atoms, 180 k-points, bands at 237 k-points): 29 s on 16 vCPUs (Intel Xeon).", "Together these used 2.1 vCPU-hours."]}}